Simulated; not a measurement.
{"formula": "CsMn(PO4)2", "space_group": "C2/m", "property": "relaxed structure and formation energy", "method": {"name": "r²SCAN+U (U = 1.7 eV on Mn)", "program": "dft", "known_error": "On oxides and halides with a U in our tests, it missed measured formation enthalpies by 0.03 eV per atom and volumes by 1% on average. Its competing phases and elements may have used any of our builds. Put on one zero, their energies agreed within 0.13 meV per atom in nine of ten, but about one magnetic run in fifty ended in another state."}, "notes": ["A learned potential took the relaxation's first steps, and DFT finished it. No distortion of lower symmetry was looked for, except any that an order of spins or orbitals brings, so the crystal may be unstable against one.", "The hull is built from a list of measured and predicted phases of these elements, in the same method. Most of those were relaxed by a learned potential and then loosely by DFT, which in a few left the potential's cell as it was.", "The energies of the metals with a U, and of O₂, F₂ and Cl₂, each have a shift that is fitted to measured formation enthalpies.", "A label such as O1 counts that element's sites, in the structure's order.", "The formation energy is relative to bcc Cs, Mn's fitted energy, black P (measured enthalpies usually start from red P or else from white P, which lies higher) and O₂'s fitted energy.", "Our list of phases has no other structure of this formula, so none was compared.", "Its gap is called direct or indirect in the zone of the magnetic cell, which is twice as large as the crystal's primitive cell and folds its bands.", "In our tests on oxides, the gap in r²SCAN with a U missed measured ones by 0.5 eV on average, and was about as often too wide as too narrow.", "r²SCAN+U can choose the wrong magnetic order, or give one to a crystal that really has none."], "caution": "Some of these results are doubtful; see the notes after them.", "values": {"formation_energy_eV_per_atom": -2.164, "energy_above_hull_meV_per_atom": 65, "band_gap_eV": 0.08, "gap_is_direct": false, "least_direct_gap_eV": 0.37, "density_g_per_cm3": 3.47, "volume_Å3_per_atom": 15.08, "magnetic_order": "antiferromagnetic", "kind_of_order_is_decided_in_this_method": false, "net_moment_μB_per_formula_unit": 0.0, "dimensions_of_bonding": 3, "is_polar": false, "nearest_neighbours_Å": {"P–O": 1.5, "Mn–O": 1.85, "Cs–O": 3.1}, "neighbours": {"Cs": "10 O (2 at 3.10, 4 at 3.24 and 4 at 3.31 Å)", "Mn": "6 O (2 at 1.85 and 4 at 1.89 Å) [MnO₆ octahedron]", "P": "4 O (1 at 1.50, 1 at 1.53 and 2 at 1.56 Å)", "O1": "1 P at 1.53 Å and 1 Mn at 1.85 Å (P–O–Mn 143°)", "O2": "1 P at 1.50 Å and 3 Cs (1 at 3.10 and 2 at 3.24 Å)", "O3": "1 P at 1.56 Å, 1 Mn at 1.89 Å (P–O–Mn 136°) and 1 Cs at 3.31 Å"}, "lowest_mixture_of_other_formulas": [{"formula": "MnPO4", "space_group": "P2_1/c", "share_of_atoms": 0.5, "formation_energy_eV_per_atom": -2.34, "structure_is_by_analogy": true}, {"formula": "CsPO3", "space_group": "P2_1/c", "share_of_atoms": 0.417, "formation_energy_eV_per_atom": -2.541, "structure_is_from": "the Materials Project"}, {"formula": "O2", "share_of_atoms": 0.083}], "energy_above_that_mixture_meV_per_atom": 65}, "structure": {"cell": {"a": 8.068, "b": 5.174, "c": 8.709, "beta": 95.31}, "sites": [["Cs", "2a", 0, 0, 0], ["Mn", "2c", 0, 0, 0.5], ["P", "4i", 0.3709, 0, 0.6695], ["O", "4i", 0.2298, 0, 0.5398], ["O", "4i", 0.3231, 0, 0.8324], ["O", "8j", 0.0165, 0.2594, 0.3486]], "relaxed_in": "r²SCAN+U (U = 1.7 eV on Mn)", "before_relaxation": {"source": "a calculated one from the Alexandria database", "space_group": "C2/m", "cell": {"a": 8.239, "b": 5.232, "c": 8.874, "beta": 94.66}, "sites": [["Cs", "2a", 0, 0, 0], ["Mn", "2c", 0, 0, 0.5], ["P", "4i", 0.3671, 0, 0.6711], ["O", "4i", 0.2285, 0, 0.5438], ["O", "4i", 0.3209, 0, 0.8331], ["O", "8j", 0.0213, 0.2601, 0.3475]]}}, "notes_on_the_results": {"notes": ["Through its 6 O, Mn shares corners with 6 P. Through its 4 O, P shares corners with 3 Mn. That count leaves out Cs.", "By learned potentials' estimate, a mixture with CsMnP₂O₇ (structure by analogy, space group P2_1/c), which is large and not calculated here, lies about 10 meV per atom below the lowest calculated mixture of competing phases. That is too little for an estimate to count, so the energy above the hull may be too low. The estimate rests on a structure that a learned potential relaxed, and DFT didn't.", "The magnetic order is undecided, since the lowest states are too close to rank with confidence.", "Occupations of the d shells' natural orbitals, out of 1 for each spin, with U = 1.7 eV on Mn: Mn, majority 0.99 × 3, 0.44, 0.43 and minority 0.31 × 2, 0.15 × 2, 0.11.", "The electrons with a U may settle in several states, and this is the lowest that a search found in this cell."]}, "run_times": {"relaxation_and_ground_state": ["The learned potential PET-OMat, first guess at the structure, which DFT may not use (12 atoms): 7 s on 4 vCPUs (AMD EPYC).", "r²SCAN+U single point, 18 runs: from 9 s (12 atoms, 50 k-points, spin-polarised) to 22 s (12 atoms, 120 k-points, spin-polarised, light settings) on 4 vCPUs (Intel Xeon), summing to 4.9 min.", "r²SCAN+U single point, 13 runs (spin-polarised): from 8 s (24 atoms, 64 k-points, light settings) to 48 s (24 atoms, 240 k-points) on 16 vCPUs, summing to 4.1 min.", "r²SCAN+U search for the lowest filling of the orbitals, 2 runs (spin-polarised, light settings): 14 s (12 atoms, 18 k-points) and 20 s (24 atoms, 9 k-points) on 4 vCPUs (Intel Xeon).", "r²SCAN+U relaxation, 2 runs (spin-polarised): 27 s (12 atoms, 243 k-points, 7 steps) and 47 s (24 atoms, 120 k-points, 5 steps) on 16 vCPUs (Intel Xeon).", "r²SCAN+U single point with band energies, 2 runs (24 atoms, 240 k-points, spin-polarised): 48 s (bands at 27 k-points) and 59 s (bands at 181 k-points) on 16 vCPUs (Intel Xeon).", "Together these used 2.3 vCPU-hours."]}}